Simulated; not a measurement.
{"formula": "Sc2NiSi2", "space_group": "C2/m", "property": "surface energy and work function", "of": {"face": "(0 1 0)", "termination": "Sc2NiSi2, with Sc2NiSi2 at 1.99 Å beneath it as cut"}, "method": {"name": "r²SCAN on a slab", "program": "dft", "known_error": "In our r²SCAN tests on four faces of Fe and Ni, work functions were 0.25 to 1.0 eV too low, and Fe's mean surface energy matched measurement; other magnets' are untested."}, "notes": ["The slab was started in the crystal's magnetic order, and no other was tried at the face.", "The surface stress is rough: in our test on one face of a metal, it went from 0.8 to 1.9 N/m with the mesh and the thickness.", "The cut breaks 24.7 Sc–Si (2.73 to 2.90 Å), 9.9 Sc–Ni (2.85 to 3.02 Å), 7.4 Sc–Sc (3.40 to 3.43 Å) and 4.9 Ni–Si (2.29 Å) bonds per nm², for the two new faces together.", "The slab is bare and stoichiometric. A learned potential (PET-OMat) chose its cut and starting positions, from which r²SCAN relaxed it. A reconstruction may have been missed, and no other thickness was tried.", "The remaining notes are on the crystal's structure and ground state.", "r²SCAN can give a metal moments that are too large, or that the real one lacks, and can choose the wrong order."], "values": {"surface_energy_J_per_m2": 2.01, "work_function_eV": 4.05, "tensile_surface_stress_averaged_over_directions_N_per_m": 1.3, "outer_atoms_move_out_from_slab_middle_A": {"Sc": -0.07, "Ni": -0.18, "Si": {"least": -0.04, "greatest": 0.16}}}, "structure": {"cell": {"a": 9.726, "b": 3.98, "c": 9.439, "beta": 118.14}, "sites": [["Sc", "4i", 0.0023, 0, 0.3266], ["Sc", "4i", 0.1856, 0, 0.1025], ["Ni", "4i", 0.2749, 0, 0.64], ["Si", "4i", 0.3555, 0, 0.4351], ["Si", "4i", 0.4873, 0, 0.122]], "relaxed_in": "r²SCAN", "starting_structure": "a calculated one from the Alexandria database", "slab": {"atoms": 60, "thickness_A": 11.9, "surface_cell": {"a": 9.44, "b": 9.73, "gamma": 61.9}}}, "ground_state": {"method": "r²SCAN", "program": "dft", "energy_above_hull_meV_per_atom": 3, "magnetic_order": "ferromagnetic"}, "run_times": {"this_property": ["The learned potential PET-OMat, first guess at the structure, which DFT may not use (10 atoms): 8 s on 4 vCPUs (AMD EPYC).", "The learned potential PET-OMat, screening and relaxations of candidate slabs, 3 runs (at most 96 atoms): from 27 s (1 face) to 2.3 min (15 faces) on 16 vCPUs, summing to 3.5 min.", "r²SCAN relaxation in a fixed cell, 3 runs (spin-polarised, cell with vacuum, 5 steps): from 34 s (20 atoms, 100 k-points) to 4.0 min (60 atoms, 16 k-points) on 16 vCPUs, summing to 5.6 min.", "r²SCAN single point, 6 runs (spin-polarised): from 34 s (20 atoms, 196 k-points, cell with vacuum) to 1.8 min (10 atoms, 1,372 k-points) on 16 vCPUs, summing to 7.3 min.", "Together these used 4.4 vCPU-hours.", "These runs were for 3 cuts of its faces together."]}}